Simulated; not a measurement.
{"formula": "Sr4CuMn2O9", "space_group": "P1", "property": "magnetic ground state among collinear orders", "method": {"name": "r²SCAN+U (U = 3 eV on Cu and 1.7 eV on Mn)", "program": "dft", "known_error": "On oxides and halides with a U in our tests, it told rightly whether a magnet has a net moment or is an antiferromagnet in 158 of 184, missed measured ordered moments by 0.3 μB on average, and gave an order to 10 of 11 that really have none. Its competing phases and elements may have used any of our builds. Put on one zero, their energies agreed within 0.13 meV per atom in nine of ten, but about one magnetic run in fifty ended in another state."}, "notes": ["The moments are spins alone, and a site's is that within a sphere whose radius is about 0.4 of its atom's shortest bond.", "A label such as Cu1 counts that element's sites, in the structure's order.", "In our tests on ten oxides and oxychlorides of divalent Cu, the gap in r²SCAN with a U missed measured ones by 0.4 eV on average, and was from 1.0 too narrow to 0.4 too wide.", "Where Cu is beyond divalent, the gap and the moments can be false: r²SCAN with a U gave both to LaCuO₃, whose films are paramagnetic metals (Wang et al., arXiv:2504.07369, 2025)."], "caution": "Some of these results are doubtful; see the notes after them.", "values": {"magnetic_order": "ferrimagnetic", "kind_of_order_is_decided_in_this_method": false, "net_moment_μB_per_formula_unit": 1.0, "magnetisation_T": 0.056, "site_moments_μB": {"Cu1": 0.63, "Cu2": 0.63, "Cu3": 0.63, "Mn1": 2.51, "Mn2": -2.54, "Mn3": -2.52, "Mn4": 2.47, "Mn5": -2.49, "Mn6": 2.5, "O2": 0.08, "O3": 0.09, "O4": 0.09, "O5": 0.09, "O8": 0.08, "O9": 0.08, "O10": 0.09, "O11": 0.09, "O16": 0.1, "O17": 0.1, "O23": 0.09, "O24": 0.09}, "list_of_orders": [{"order": "the ground state's order (spins opposed in all of the Mn3–Mn6 pairs at 2.57 Å, all of the Cu3–Mn5 pairs at 2.67 Å, none of the Cu2–Mn1 pairs at 5.07 Å, none of the Cu1–Mn6 pairs at 5.09 Å and all of the Cu3–Mn3 pairs at 5.13 Å)", "energy_meV_per_magnetic_atom": -7.1}, {"order": "spins opposed in all of the Mn3–Mn6 pairs at 2.57 Å, all of the Cu3–Mn5 pairs at 2.67 Å, all of the Cu2–Mn1 pairs at 5.07 Å, none of the Cu1–Mn6 pairs at 5.09 Å and none of the Cu3–Mn3 pairs at 5.13 Å", "energy_meV_per_magnetic_atom": -6.9}, {"order": "spins opposed in all of the Mn3–Mn6 pairs at 2.57 Å, all of the Cu3–Mn5 pairs at 2.67 Å, none of the Cu2–Mn1 pairs at 5.07 Å, none of the Cu1–Mn6 pairs at 5.09 Å and none of the Cu3–Mn3 pairs at 5.13 Å", "energy_meV_per_magnetic_atom": -6.9}, {"order": "Cu opposed to Mn (spins opposed in none of the Mn3–Mn6 pairs at 2.57 Å, all of the Cu3–Mn5 pairs at 2.67 Å, all of the Cu2–Mn1 pairs at 5.07 Å, all of the Cu1–Mn6 pairs at 5.09 Å and all of the Cu3–Mn3 pairs at 5.13 Å)", "energy_meV_per_magnetic_atom": -3.9}, {"order": "parallel spins", "energy_meV_per_magnetic_atom": 0}]}, "structure": {"cell": {"a": 7.812, "b": 9.593, "c": 9.596, "alpha": 60.22, "beta": 89.84, "gamma": 89.97}, "sites": [["Sr", "1a", 0, 0, 0], ["Sr", "1a", 0, 0.3545, 0.2871], ["Sr", "1a", 0.2439, 0.0282, 0.3115], ["Sr", "1a", 0.2489, 0.3064, 0.6658], ["Sr", "1a", 0.2542, 0.6618, 0.957], ["Sr", "1a", 0.4998, 0.9718, 0.9714], ["Sr", "1a", 0.5022, 0.3354, 0.3332], ["Sr", "1a", 0.5032, 0.6849, 0.6261], ["Sr", "1a", 0.7468, 0.6632, 0.9832], ["Sr", "1a", 0.7487, 0.3403, 0.6341], ["Sr", "1a", 0.7525, 0.9949, 0.3105], ["Sr", "1a", 0.992, 0.6376, 0.6453], ["Cu", "1a", 0.0089, 0.9442, 0.6941], ["Cu", "1a", 0.2492, 0.6678, 0.3649], ["Cu", "1a", 0.4897, 0.279, 0.0303], ["Mn", "1a", 0.155, 0.3368, 0.9677], ["Mn", "1a", 0.3447, 0.0047, 0.6365], ["Mn", "1a", 0.5859, 0.6695, 0.3027], ["Mn", "1a", 0.6755, 0.0096, 0.6326], ["Mn", "1a", 0.8241, 0.3371, 0.968], ["Mn", "1a", 0.9132, 0.6702, 0.2993], ["O", "1a", 0.0276, 0.6771, 0.1281], ["O", "1a", 0.0573, 0.5103, 0.4562], ["O", "1a", 0.0573, 0.8225, 0.3109], ["O", "1a", 0.2002, 0.8538, 0.6257], ["O", "1a", 0.2029, 0.9853, 0.8054], ["O", "1a", 0.224, 0.1778, 0.4809], ["O", "1a", 0.274, 0.4928, 0.7952], ["O", "1a", 0.2979, 0.1682, 0.9873], ["O", "1a", 0.2982, 0.3483, 0.1196], ["O", "1a", 0.4386, 0.8262, 0.3018], ["O", "1a", 0.4442, 0.5149, 0.4674], ["O", "1a", 0.4705, 0.6594, 0.1403], ["O", "1a", 0.5072, 0.0123, 0.4785], ["O", "1a", 0.5073, 0.1465, 0.6603], ["O", "1a", 0.5092, 0.8397, 0.7846], ["O", "1a", 0.6797, 0.35, 0.1147], ["O", "1a", 0.6807, 0.1748, 0.9832], ["O", "1a", 0.7135, 0.4942, 0.797], ["O", "1a", 0.7482, 0.8251, 0.1561], ["O", "1a", 0.7491, 0.6725, 0.4548], ["O", "1a", 0.7511, 0.5174, 0.3093], ["O", "1a", 0.7852, 0.181, 0.4755], ["O", "1a", 0.8175, 0.9958, 0.7947], ["O", "1a", 0.8208, 0.8634, 0.6185], ["O", "1a", 0.9903, 0.1848, 0.137], ["O", "1a", 0.9917, 0.311, 0.8284], ["O", "1a", 0.9924, 0.4911, 0.9624]], "relaxed_in": "r²SCAN+U (U = 3 eV on Cu and 1.7 eV on Mn)", "starting_structure": "a calculated one from the Materials Project"}, "ground_state": {"method": "r²SCAN+U", "program": "dft", "energy_above_hull_meV_per_atom": 0}, "notes_on_the_results": {"notes": ["By their coarse meshes of k-points, the list's energies can be several meV off.", "The magnetic order is undecided, since the lowest states are too close to rank with confidence. One of them has opposed spins and no net moment, and the values are for another. Spins are opposed in all of the Mn3–Mn6 pairs at 2.56 Å and in all of the Mn1–Mn5 pairs at 2.59 Å.", "This is the lowest state found from 95 collinear starts. The list's distances and energies, per Cu or Mn atom, are from rougher runs with fewer k-points, on the structure relaxed from parallel spins. With the two compared states relaxed and with the full k-points, this state lies 8.0 meV per Cu or Mn atom below parallel spins. The gap depends on the order: in r²SCAN+U and on the same k-points, another state, with opposed spins and no net moment, has a gap that is 0.08 eV wider. The list leaves out further states, from −6.9 up.", "The electrons with a U may settle in several states, and this is the lowest that a search found in this cell."]}}